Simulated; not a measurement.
{"formula": "RbUSbO6", "space_group": "Imma", "property": "electric field gradients and quadrupole couplings", "method": {"name": "r²SCAN", "program": "dft", "known_error": "In our tests on 74 crystals, 83 quadrupole couplings of various elements lay typically 10% from the measured ones, and within 25% four times in five, though small ones can be far off."}, "notes": ["The gradients are for atoms at rest. Vzz is the tensor's principal value of largest size. A coupling is the size of eQVzz/h, for the isotope's tabulated quadrupole moment Q (Stone, IAEA, INDC(NDS)-0833, 2021). A site's number counts its element's sites in the structure's order. The gradients are calculated with harder PAW data than usual, which can change the gradients at elements other than U by about a tenth.", "Spin–orbit coupling is left out, which can move the gradients at and beside U and Sb. In our tests it moved some heavy elements' by next to nothing, and Bi's in Bi₂Se₃ by over half.", "The remaining notes are on the crystal's structure and ground state.", "Where empty 5f levels set the gap, that in r²SCAN can be far narrower than a hybrid functional's, and we haven't tested it against measurement.", "With spin–orbit coupling a gap in r²SCAN is usually too narrow, so it needn't be nearer the real one than the gap without."], "structure": {"cell": {"a": 7.314, "b": 7.882, "c": 10.749}, "sites": [["Rb", "4e", 0, 0.25, 0.5946], ["U", "4a", 0, 0, 0], ["Sb", "4c", 0.25, 0.25, 0.25], ["O", "4e", 0, 0.25, 0.3149], ["O", "4e", 0, 0.25, 0.9299], ["O", "16j", 0.1982, 0.0705, 0.1248]], "relaxed_in": "r²SCAN", "starting_structure": "a calculated one from the Alexandria database"}, "values": {"sites": {"Rb": {"Vzz_1e21_V_per_m2": -1.62, "asymmetry": 0.23, "isotope": "87Rb", "quadrupole_coupling_size_MHz": 5.21, "highest_NQR_line_MHz": 2.63}, "U": {"Vzz_1e21_V_per_m2": -16.6, "asymmetry": 0.76, "Vzz_axis": "at 53° to its shortest bond (to O)"}, "Sb": {"Vzz_1e21_V_per_m2": -6.02, "asymmetry": 0.12, "isotope": "121Sb", "quadrupole_coupling_size_MHz": 79.1, "highest_NQR_line_MHz": 23.7}, "O1": {"Vzz_1e21_V_per_m2": 11.7, "asymmetry": 0.62, "isotope": "17O", "quadrupole_coupling_size_MHz": 7.26, "highest_NQR_line_MHz": 2.04}, "O2": {"Vzz_1e21_V_per_m2": 1.9, "asymmetry": 0.15, "isotope": "17O", "quadrupole_coupling_size_MHz": 1.17, "highest_NQR_line_MHz": 0.351}, "O3": {"Vzz_1e21_V_per_m2": 7.64, "asymmetry": 0.18, "isotope": "17O", "quadrupole_coupling_size_MHz": 4.73, "highest_NQR_line_MHz": 1.41}}}, "ground_state": {"method": "r²SCAN", "program": "dft", "energy_above_hull_meV_per_atom": 0, "magnetic_order": "none"}, "run_times": {"this_property": ["r²SCAN single point with electric field gradients (18 atoms, 5×5×5 k-mesh, 800 eV cutoff): 1.8 min on 4 vCPUs (Intel Xeon)."]}}